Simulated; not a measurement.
{"formula": "RbHgI", "space_group": "P4/nmm", "property": "Bader charges", "method": {"name": "r²SCAN+rVV10, with Bader's analysis of the density", "program": "our DFT code", "known_error": "In our tests on over 100 crystals, our DFT code's and VASP's mean charges of an element differed by 0.01 e in the median, and by about 0.3 e at most, in perchlorates, where our DFT code's match a calculation with all the electrons."}, "notes": ["A Bader charge is not an oxidation state: in a salt it's usually smaller, and in an alloy it also counts how the atoms share the space.", "Our own script averages the atoms' charges, and gives any maximum of the density on a bond between two like atoms of a non-metal or metalloid to those atoms.", "The values leave out spin–orbit coupling.", "The remaining notes are on the crystal's structure and ground state.", "The gap in r²SCAN+rVV10 is typically 20 to 30% too narrow, by our tests."], "values": {"mean_charges_e": {"Rb": 0.81, "Hg": -0.05, "I": -0.76}, "mean_basin_volumes_Å3": {"Rb": 28.4, "Hg": 38.0, "I": 55.3}}, "structure": {"origin_choice": 2, "cell": {"a": 5.05, "c": 9.562}, "sites": [["Rb", "2c", 0.25, 0.25, 0.3034], ["Hg", "2a", 0.75, 0.25, 0], ["I", "2c", 0.25, 0.25, 0.6832]], "relaxed_in": "r²SCAN+rVV10", "starting_structure": "a calculated one from the Alexandria database"}, "ground_state": {"method": "r²SCAN+rVV10", "program": "our DFT code", "energy_above_hull_meV_per_atom": 102, "magnetic_order": "none"}, "run_times": {"this_property": ["Our DFT code, r²SCAN+rVV10 single point with Bader charges (6 atoms, 192 k-points): 20 s on 4 vCPUs (Intel Xeon)."]}}